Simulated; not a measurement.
{"formula": "MgRhCuGa", "space_group": "F-43m", "property": "plasma frequency and Fermi velocity", "method": {"name": "r²SCAN", "program": "The DFT code and BoltzTraP2 26.3.1", "known_error": "In our tests on 28 metals, its plasma frequencies missed the measured ones by 13% in the median and were mostly too high, most of all in the magnets Fe and FeSn, at 1.7 and 2.6 times the measured."}, "notes": ["BoltzTraP2 interpolated the bands from 120 irreducible k-points. The sums over the Fermi surface are at 300 K, without spin–orbit coupling. The plasma frequency is Drude's, unscreened. All electrons are taken to have one mean free path λ, which isn't calculated. Correlations that make electrons heavier are left out."], "values": {"plasma_frequency_eV": 7.26, "rms_fermi_velocity_1e5_m_per_s": 8.19, "resistivity_times_mean_free_path_1e-16_ohm_m2": 8.03}, "structure": {"cell": {"a": 6.055}, "sites": [["Mg", "4a", 0, 0, 0], ["Rh", "4c", 0.25, 0.25, 0.25], ["Cu", "4d", 0.75, 0.75, 0.75], ["Ga", "4b", 0.5, 0.5, 0.5]], "relaxed_in": "r²SCAN", "starting_structure": "a calculated one from the Alexandria database"}, "ground_state": {"method": "r²SCAN", "program": "dft", "energy_above_hull_meV_per_atom": 109, "magnetic_order": "none"}, "notes_on_the_results": {"notes": ["On their own k-mesh, these sums have 0.42 states per eV and atom at the Fermi level."]}, "run_times": {"this_property": ["r²SCAN single point with band energies, 3 runs (4 atoms, 9×9×9 k-mesh): from 6 s (bands at 56 k-points) to 15 s (bands at 320 k-points) on 4 vCPUs (Intel Xeon), summing to 29 s.", "BoltzTraP2, band interpolation and Boltzmann transport, 2 runs (4 atoms, 3 bands): 6 s (56 irreducible k-points) and 6 s (120 irreducible k-points) on 4 vCPUs (AMD EPYC).", "Together these used 2.7 vCPU-minutes."]}}